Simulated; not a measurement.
{"formula": "Sr3Ga2O6", "space_group": "I4/mmm", "property": "vacancy", "of": {"defect": "Ga vacancy", "charge": 0}, "method": {"name": "r²SCAN supercell, relaxed in a fixed cell", "program": "dft", "known_error": "In 25 pure metals the vacancy's energy was 0.3 eV from the measured one on average and up to 1.1 eV off, and five vacancies other than O's in compounds with a gap were 0.2 to 1.1 eV too low; no alloy or metallic compound was checked, and of magnetic compounds only two oxides, whose O vacancies were 0.3 and 0.9 eV too high."}, "notes": ["It is in a supercell of 99 atoms that repeats every 11.6 Å.", "In the compound the chemical potential of Ga is at most its element's, and wherever it is lower, the vacancy costs less by as much.", "Only the neutral defect was calculated, though in a crystal with a gap a charged one may cost less.", "The remaining notes are on the crystal's structure and ground state.", "The gap in r²SCAN is typically 20 to 30% too narrow, by our tests."], "caution": "Some of these results are doubtful; see the notes after them.", "values": {"formation_energy_with_its_atom_put_in_its_element_eV": 7.17, "the_same_with_no_atom_moved_eV": 8.96, "element_as": "α-Ga (space group Cmce)", "change_of_net_moment_muB": null}, "structure": {"cell": {"a": 3.851, "c": 20.169}, "sites": [["Sr", "2a", 0, 0, 0], ["Sr", "4e", 0, 0, 0.1816], ["Ga", "4e", 0, 0, 0.3962], ["O", "4e", 0, 0, 0.3037], ["O", "8g", 0, 0.5, 0.0845]], "relaxed_in": "r²SCAN", "starting_structure": "a calculated one from the Open Quantum Materials Database"}, "ground_state": {"method": "r²SCAN", "program": "dft", "energy_above_hull_meV_per_atom": 16, "magnetic_order": "none"}, "notes_on_the_results": {"notes": ["Relaxing moves the nearest atoms: 5 O by 0.14 to 0.26 Å outwards.", "It has no moment in this cell, where both spins share an odd number of electrons equally, though a lone vacancy would have at least one unpaired. A state with 2.9 μB lies 0.14 eV lower in this cell. It was set aside, since it lies higher once each has its estimated correction for band filling. That estimate is rough for such a vacancy, so its moment is unsure. The crystal's gap in r²SCAN is 1.78 eV, and the vacancy leaves 3.0 holes in the valence band or near it. Electrons or holes crowd the band of so small a cell, and an estimate of that, 0.86 eV, has been taken off the energy. Even so, the vacancy's energy can lie 0.5 eV from a lone one's.", "Many real oxides, nitrides and halides trap a hole on one or two anions beside a cation's vacancy, and a functional without exact exchange tends to spread it. So such a vacancy's empty levels may lie much deeper in the gap, and nothing here shows that it is a shallow acceptor.", "One Sr lies 8.3 Å away, about as far as the supercell reaches, yet its bond to one O, which is 5.8 Å from the defect, goes from 2.74 to 2.63 Å. So the distortion may be that of the defect and its copies together, and a lone one's may differ. A learned potential (PET-OMat) gave DFT its first guess. It also pushed the atoms around this vacancy to look for other minima, and the lowest that it reached in that way led DFT to a higher form. Three further starting structures for DFT had a new bond between two of the vacancy's anions. Those gave no clearly lower form. Also relaxed: the same site from a starting structure with bonded anions, 0.21 eV higher, but 0.65 eV lower without our estimates for crowded bands (its largest move is O's 0.73 Å and its shortest new contact is O–O at 1.34 Å); the same site from a pushed guess, 0.25 eV higher, but 0.61 eV lower without our estimates for crowded bands (its largest move is O's 1.66 Å and its shortest new contact is O–O at 1.34 Å); the same site from a starting structure with bonded anions, 1.45 eV higher (its largest move is O's 1.58 Å, its shortest new contact is O–O at 1.32 Å and its highest filled level lies about 0.6 eV above the valence band)."]}, "run_times": {"this_property": ["The learned potential PET-OMat, relaxations of a supercell with a vacancy (98 atoms, 1 defect position): 83 s on 16 vCPUs (AMD EPYC).", "r²SCAN relaxation in a fixed cell, 11 runs (9 k-points): from 39 s (99 atoms, 5 steps) to 4.6 min (98 atoms, spin-polarised, 9 steps) on 16 vCPUs (AMD EPYC), summing to 22 min.", "r²SCAN single point, 15 runs (98 atoms): from 38 s (9 k-points) to 2.1 min (16 k-points, spin-polarised) on 16 vCPUs (AMD EPYC), summing to 20 min.", "r²SCAN single point, 3 runs: from 10 s (11 atoms, 81 k-points) to 8.5 min (98 atoms, 9 k-points, spin-polarised) on 4 vCPUs, summing to 8.8 min.", "Together these used 12 vCPU-hours.", "Its runs, timed or not, include those on the perfect crystal, but not any shared ones behind its element's energy."]}}